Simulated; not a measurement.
{"formula": "BaSr2CaS4", "space_group": "P2/m", "property": "band gap under pressure", "method": {"name": "r²SCAN+rVV10, from cells of slightly less and more volume with the shape and atoms relaxed, at 0 K", "program": "dft", "known_error": "In our tests of r²SCAN on nine mostly stiff crystals without moments, the gap's dE/d ln V was on average 1.0 eV from the measured one and its dE/dP 7 meV per GPa, though a soft crystal's error per GPa can be many times that."}, "notes": ["The remaining notes are on the crystal's structure and ground state.", "The gap in r²SCAN+rVV10 is typically 20 to 30% too narrow, by our tests."], "values": {"gap_slope_with_pressure_meV_per_GPa": -39.5, "gap_slope_with_log_volume_eV": 2.12, "least_direct_gap_slope_with_log_volume_eV": 2.12, "hydrostatic_bulk_modulus_GPa": 53.6}, "structure": {"cell": {"a": 7.394, "b": 4.269, "c": 7.409, "beta": 109.41}, "sites": [["Ba", "1a", 0, 0, 0], ["Sr", "1e", 0.5, 0.5, 0], ["Sr", "1g", 0.5, 0, 0.5], ["Ca", "1f", 0, 0.5, 0.5], ["S", "2m", 0.2464, 0, 0.737], ["S", "2n", 0.2554, 0.5, 0.2647]], "relaxed_in": "r²SCAN+rVV10", "starting_structure": "a calculated one from the Alexandria database"}, "ground_state": {"method": "r²SCAN+rVV10", "program": "dft", "energy_above_hull_meV_per_atom": 47, "band_gap_eV": 2.65, "magnetic_order": "none"}, "notes_on_the_results": {"notes": ["With 2% less and more volume (steps of 0.02 in ln V), and the shape and atoms relaxed, the pressure changes by +1.12 and −1.03 GPa, which is a bulk modulus of 53.6 GPa. Each 1% of volume changes a by 0.34%, b by 0.34% and c by 0.32%, and the angles too.", "The r²SCAN+rVV10 gap changes by −44 meV when squeezed and by +41 meV when stretched, so dE/d ln V is 2.12 eV and dE/dP is −39.5 meV per GPa.", "The gap stays direct, so the least direct gap has nearly the same slope."]}, "run_times": {"this_property": ["r²SCAN+rVV10 relaxation in a fixed cell, 7 runs (8 atoms, 168 k-points): from 7 s (1 step) to 10 s (3 steps) on 16 vCPUs (AMD EPYC), summing to 58 s.", "r²SCAN+rVV10 single point with band energies, 3 runs (8 atoms, 48 k-points): from 12 s to 13 s (both of those: bands at 46 k-points) on 4 vCPUs (AMD EPYC), summing to 38 s.", "Together these used 18 vCPU-minutes."]}}